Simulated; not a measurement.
{"formula": "CaNi2Sn", "space_group": "Pmma", "property": "plasma frequency and Fermi velocity", "method": {"name": "r²SCAN", "program": "The DFT code and BoltzTraP2 26.3.1", "known_error": "In our tests on 28 metals, its plasma frequencies missed the measured ones by 13% in the median and were mostly too high, most of all in the magnets Fe and FeSn, at 1.7 and 2.6 times the measured."}, "notes": ["BoltzTraP2 interpolated the bands from 1596 irreducible k-points. The sums over the Fermi surface are at 300 K, without spin–orbit coupling. The plasma frequency is Drude's, unscreened. All electrons are taken to have one mean free path λ, which isn't calculated. Correlations that make electrons heavier are left out."], "values": {"plasma_frequency_eV": 4.09, "rms_fermi_velocity_1e5_m_per_s": 3.77, "resistivity_times_mean_free_path_1e-16_ohm_m2": 12.5, "lowest_plasma_frequency_eV": 3.95, "highest_plasma_frequency_eV": 4.28, "resistivity_times_mean_free_path_along_best_axis_1e-16_ohm_m2": 10.4, "resistivity_times_mean_free_path_along_worst_axis_1e-16_ohm_m2": 15.8}, "structure": {"cell": {"a": 5.137, "b": 4.033, "c": 7.021}, "sites": [["Ca", "2e", 0.25, 0, 0.2901], ["Ni", "2b", 0, 0.5, 0], ["Ni", "2e", 0.25, 0, 0.8983], ["Sn", "2f", 0.25, 0.5, 0.6749]], "relaxed_in": "r²SCAN", "starting_structure": "a calculated one from the Alexandria database"}, "ground_state": {"method": "r²SCAN", "program": "dft", "energy_above_hull_meV_per_atom": 44, "magnetic_order": "none", "kind_of_order_is_decided_in_this_method": false}, "notes_on_the_results": {"notes": ["The plasma frequency is 4.28 eV along a, 4.05 along b and 3.95 along c, with a root mean square of 4.09. On their own k-mesh, these sums have 0.82 states per eV and atom at the Fermi level.", "The resistivity times λ is 10.4 × 10⁻¹⁶ Ω m² along b, 12.3 along a and 15.8 along c, with a harmonic mean of 12.5."]}, "run_times": {"this_property": ["r²SCAN single point with band energies (8 atoms, 280 k-points, bands at 96 k-points): 26 s on 4 vCPUs (Intel Xeon).", "r²SCAN single point with band energies, 7 runs (8 atoms, 280 k-points): from 5 s (bands at 240 k-points) to 28 s (bands at 798 k-points) on 16 vCPUs, summing to 89 s.", "BoltzTraP2, band interpolation and Boltzmann transport, 4 runs (8 atoms, 7 bands): from 4 s (96 irreducible k-points) to 15 s (1,596 irreducible k-points) on 4 vCPUs (Intel Xeon), summing to 31 s.", "Together these used 28 vCPU-minutes."]}}